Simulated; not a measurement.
{"formula": "Cs2SrPbBr6", "space_group": "P4/mmm", "property": "refractive index and optical absorption", "method": {"name": "r²SCAN+rVV10 by independent particles, moved to HSE06's gap, without excitons, local fields, phonons or spin–orbit coupling", "program": "dft", "known_error": "In our tests on 54 crystals with direct gaps over 1.2 eV, it missed the refractive index measured below the gap by 3% on average, while Abbe numbers were about a quarter too high, and absorption near the edge was often only half the measured."}, "notes": ["If p, d or f levels of Pb form a band edge, spin–orbit coupling mixes them, which can shrink the spread between polarisations.", "The onsets share the error of HSE06's gap. In our tests on ten halides of Tl or Pb, HSE06 without spin–orbit coupling missed the measured gap by 0.3 eV on average, either way.", "In our tests on five halides of Tl or Pb, HSE06's gap with the coupling was 0.4 to 1.0 eV narrower than the measured one.", "The remaining notes are on the crystal's structure and ground state.", "Without spin–orbit coupling, the gap in r²SCAN+rVV10 of a halide of Tl or Pb is typically about 10% too narrow.", "With spin–orbit coupling a gap in r²SCAN+rVV10 is usually too narrow, so it needn't be nearer the real one than the gap without."], "caution": "Some of these results are doubtful; see the notes after them.", "values": {"refractive_index_at_long_wavelengths": 1.86, "electronic_permittivity": 3.47, "refractive_index_at_589_nm": 1.95, "refractive_index_at_589_nm_by_polarisation": {"across c": 1.99, "along c": 1.87}, "birefringence_at_long_wavelengths": 0.071, "birefringence_at_589_nm": 0.126, "abbe_number": 9.9, "onset_of_direct_absorption_at_1_per_μm_eV": 2.87, "onset_above_band_gap_eV": 0.01, "onset_of_direct_absorption_at_10_per_μm_eV": 3.71, "direct_absorption_at_589_nm_per_μm": 0, "efficiency_of_an_ideal_solar_cell_0.5_μm_thick_by_direct_absorption_percent": 6.0}, "structure": {"cell": {"a": 5.896, "c": 11.818}, "sites": [["Cs", "2g", 0, 0, 0.2527], ["Sr", "1c", 0.5, 0.5, 0], ["Pb", "1d", 0.5, 0.5, 0.5], ["Br", "2e", 0, 0.5, 0.5], ["Br", "2f", 0, 0.5, 0], ["Br", "2h", 0.5, 0.5, 0.2505]], "relaxed_in": "r²SCAN+rVV10", "starting_structure": "a calculated one from the Alexandria database"}, "ground_state": {"method": "r²SCAN+rVV10", "program": "dft", "energy_above_hull_meV_per_atom": 43, "magnetic_order": "none"}, "notes_on_the_results": {"notes": ["Every transition is moved up by 0.30 eV, which makes the least direct gap 2.87 eV, as in HSE06. That is also its band gap, to within 0.02 eV.", "The transition across r²SCAN+rVV10's least direct gap, at A, is allowed: its Kane energy 2|p|²/m is 8.91 eV, as a mean over polarisations (13 across c and 0.00 along c). That is summed over the 2 transitions within about 0.03 eV of the lowest.", "Some polarisation reaches 1 per μm at 2.87 eV, and at 3.88 eV all of them do, a spread of 1.01 eV. By axis, it is first reached at 2.87 eV across c and 3.88 eV along c.", "Up to 10 eV, the mean ε₂, smoothed by 0.1 eV, has 5 peaks, of which the lowest in energy and the most prominent are 2.1 at 4.2 eV, 2.8 at 5.7 eV, 4.1 at 7.4 eV and 3.4 at 8.6 eV.", "Sunlight (AM1.5G) offers 2.7 mA/cm² above the band gap of 2.86 eV, of which a film 500 nm thick on a mirror, with no reflection at its front, absorbs 2.6. With only the radiative loss of a perfect absorber with that gap, a film's efficiency would be 6.0%.", "Spin–orbit coupling, which is left out, narrows the least direct gap by 1.00 eV, and may move the onsets by as much. The absorption at 589 nm could then be much stronger. The Abbe number would be lower, with the edge so near to blue light. A solar cell's efficiency could be far from this one."]}, "run_times": {"this_property": ["HSE06 single point (10 atoms, 32 k-points): 20 s on 16 vCPUs (Intel Xeon).", "r²SCAN+rVV10 single point with independent-particle optics (10 atoms, 75 k-points, 116 bands, k·p interpolation between the k-points): 91 s on 4 vCPUs (Intel Xeon).", "r²SCAN+rVV10 single point with independent-particle optics (10 atoms, 75 k-points, 1 k-point for the optics, 32 empty bands): 42 s on 4 vCPUs (Intel Xeon).", "Together these used 14 vCPU-minutes."]}}